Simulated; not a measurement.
{"formula": "Ag2GeTe2Se", "space_group": "Cmc2_1", "property": "lattice thermal conductivity", "of": {"temperature_K": 600}, "method": {"name": "the phonons' Boltzmann equation with three-phonon, four-phonon and isotope scattering, and wave-like tunnelling between branches, on forces from r²SCAN+rVV10", "program": "The DFT code, phono3py 4.13 and FourPhonon 1.3, with our own scripts for the force constants", "known_error": "In our tests near 300 K, some in PBEsol, crystals that were too anharmonic for this method or had imaginary modes came out at 0.3 to 4 times the measured value."}, "notes": ["Te and Se are ordered here on sites with like surroundings, over which a real sample may mix them at random. The conductivity is the ordered model's. Scattering by disorder is left out, so the disordered alloy's may be several times lower, above all where it mixes unlike masses.", "Wavevectors q are in the reciprocal axes of the conventional cell.", "The values leave out spin–orbit coupling.", "The remaining notes are on the crystal's structure and ground state.", "r²SCAN+rVV10 puts Cu's and Ag's filled d levels too high, so such a compound's gap is typically 0.6 to 1.1 eV too narrow, and can close."], "caution": "Some of these results are doubtful; see the notes after them.", "structure": {"cell": {"a": 13.163, "b": 7.478, "c": 7.023}, "sites": [["Ag", "8b", 0.1513, 0.165, 0], ["Ge", "4a", 0, 0.3503, 0.4902], ["Te", "8b", 0.1616, 0.1884, 0.3897], ["Se", "4a", 0, 0.3504, 0.851]], "relaxed_in": "r²SCAN+rVV10", "starting_structure": "a calculated one from the Alexandria database"}, "values": {"conductivity_W_per_m_K": null}, "ground_state": {"method": "r²SCAN+rVV10", "program": "dft", "energy_above_hull_meV_per_atom": 44, "magnetic_order": "none"}, "notes_on_the_results": {"notes": ["The conductivity isn't settled, since in displacements as large as thermal motion's at 600 K the cubic forces are 36.2% of the harmonic ones, and we trust force constants of the lattice at rest only up to 30%. The fitted force constants give no imaginary phonon.", "Its phonons' widths are on average 24.7% of their frequencies, counting none as over 100%, where we trust this perturbation theory only up to 8%. Without four-phonon scattering, whose calculated rates are unsure once they are so high, the mean width would be 14.2%. The solution itself came to 0.28 W/(m K), as a mean over directions. That and the figures below may be far off, and count as no values. In our tests, crystals that were too anharmonic mostly came out at 0.4 to 0.9 times their measured conductivities, but CuI at 4 times. The force constants were fitted to the forces in 118 randomly displaced supercells, without the long-range forces of Born charges, for which the crystal's gap in r²SCAN+rVV10 is too narrow.", "By direction, the solution came to 0.27 W/(m K) along a, 0.29 along b and 0.29 along c.", "The heat capacity is 1.43 MJ/(m³ K). In displacements as large as classical thermal motion's, the cubic forces are 36% of the harmonic ones. The strongest bonds set that figure, which says little of a loosely held atom. Over all the modes, most of which carry little heat, the phonons' widths are on average 24.7% of their frequencies, and would be 14.2% without four-phonon scattering. Four-phonon collisions make 38% of the scattering of those that carry the heat.", "Half of the heat is carried by phonons below 18 cm⁻¹, and nine tenths below 87, in a spectrum that reaches 252 and whose widest gap runs from 163 to 190. Half is carried by free paths of over 2.7 nm, in modes that hold 0.59% of the heat capacity. Half is carried by phonons that are faster than 1.3 km/s, and half by those that live longer than 1.5 ps. These medians follow whichever modes still carry the heat, so more scattering can raise them.", "By frequency, in steps of 20 cm⁻¹ from zero, the shares of the heat are 52, 14, 7, 11, 9 and 1%, with 5% above 120. By branch, counted from the lowest at each wavevector, the first 6 carry 23, 25, 7, 3, 2 and 3%, and the other 30 together 38%.", "These are the 8 modes with the largest shares of the heat on this mesh of 810 wavevectors, each with its number of equivalent wavevectors, its frequency, speed and lifetime, and their joint share: branch 2 at q = (0, 0, 1/9), ×2, 7 cm⁻¹, 1.3 km/s, 39 ps, 3.9%; branch 1 at q = (1/5, 0, 0), ×2, 7 cm⁻¹, 1.4 km/s, 33 ps, 3.7%; branch 2 at q = (0, 1/9, 1/9), ×4, 12 cm⁻¹, 1.6 km/s, 14 ps, 3.4%; branch 1 at q = (1/5, 1/9, 0), ×4, 9 cm⁻¹, 1.3 km/s, 17 ps, 2.6%; branch 3 at q = (1/5, 0, 0), ×2, 16 cm⁻¹, 3.1 km/s, 4.7 ps, 2.5%; branch 2 at q = (1/5, 1/9, 1/9), ×8, 14 cm⁻¹, 1.4 km/s, 7.1 ps, 2.4%; branch 1 at q = (0, 1/9, 0), ×2, 6 cm⁻¹, 1.2 km/s, 29 ps, 2.2%; branch 1 at q = (0, 1/9, 1/9), ×4, 10 cm⁻¹, 1.3 km/s, 12 ps, 2.0%. The modes nearest Γ also stand for the longer waves that the mesh misses, so their shares, and those of the lowest frequencies, depend on the mesh. The four-phonon rates are sampled at random, so the lifetime and share of a mode that is scattered mostly that way can be far off.", "It would be 32% higher without four-phonon scattering, the same with one isotope of each element, and the same by relaxation times, which treat every collision as resisting the flow. Tunnelling between modes gives 66% of it, or 0.18 W/(m K), which is left out of the shares of the heat above. Our own correction for the longest sound waves, which phono3py's mesh samples poorly, gives 5% of the conductivity. In grains of 100 nm, whose walls scatter every phonon, it is 0.27 W/(m K), or 96% as much. Of the heat in those grains, tunnelling aside, half is carried below 23 cm⁻¹ and nine tenths below 88, and the lowest three branches carry 50%. With the bulk crystal's tunnelling, the conductivity within such a grain is 0.26 W/(m K) along a, 0.28 along b and 0.28 along c. Tunnelling isn't calculated again for the mean values without four-phonon scattering, with one isotope of each element and in grains, but is held at 0.18 W/(m K).", "By the fitted force constants, the lowest optical mode at Γ is 20 cm⁻¹, with 58% of its kinetic energy on Ag and 33% on Te; and the lowest mode of the waves that double the cell, at q = (1/2, 1/2, 0), is 10 cm⁻¹, with 54% of its kinetic energy on Ag, 31% on Te and 12% on Se. Under 40 cm⁻¹ the fit can be off by tens of cm⁻¹, and can hide a weak instability.", "At 600 K its phonons are strongly damped. Heat then also shifts their frequencies, which is left out, and can change the value by a third or more.", "In its harmonic spectrum, by frozen waves, a mode at Γ or on the zone's boundary is too soft, beside the calculation's noise, to be sure of its frequency or that it's real."]}, "run_times": {"this_property": ["Drawing of randomly displaced supercells: 1 s on 4 vCPUs (Intel Xeon).", "r²SCAN+rVV10 single point, 122 runs: from 28 s (36 atoms, 16 k-points) to 1.9 min (60 atoms, 16 k-points) on 16 vCPUs (AMD EPYC), summing to 1.9 h.", "phono3py and FourPhonon, phonon Boltzmann transport with three-phonon scattering and randomly sampled four-phonon processes, after a fit of force constants to given forces (12 atoms, 810 three-phonon q-points): 3.9 min on 16 vCPUs (Intel Xeon).", "Together these used 32 vCPU-hours."]}}